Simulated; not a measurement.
{"formula": "Pd6PtZn", "space_group": "P4/mmm", "property": "magnetic ground state among collinear orders", "method": {"name": "r²SCAN", "program": "dft", "known_error": "On metals with no moment on V to Ni or in an f shell in our tests, it told rightly whether a magnet has a net moment or is an antiferromagnet in 4 of 7, gave moments to 7 of 18 that have no magnetic order, and made weak magnets' moments several times too large. Its competing phases and elements may have used any of our builds. Put on one zero, their energies agreed within 0.13 meV per atom in nine of ten, but about one magnetic run in fifty ended in another state."}, "notes": ["The moments are spins alone, and a site's is that within a sphere whose radius is about 0.4 of its atom's shortest bond.", "A label such as Pd1 counts that element's sites, in the structure's order.", "The values with spin–orbit coupling rest on a further run, with no atom moved and the spins started along c. All the others leave it out."], "caution": "Some of these results are doubtful; see the notes after them.", "values": {"magnetic_order": "ferromagnetic", "kind_of_order_is_decided_in_this_method": false, "net_moment_μB_per_formula_unit": 1.38, "magnetisation_T": 0.14, "site_moments_μB": {"Pd1": 0.2, "Pd2": 0.2, "Pt": 0.25}, "spin_polarisation_at_fermi_level_percent": -42, "with_spin_orbit": {"sizes_of_spin_moments_μB": {"Pt": 0.0}, "net_spin_moment_μB_per_formula_unit": 0.0}, "without_it_on_the_same_k_points": {"sizes_of_spin_moments_μB": {"Pt": 0.18}, "net_spin_moment_μB_per_formula_unit": 0.87}, "list_of_orders": [{"order": "parallel spins", "energy_meV_per_magnetic_atom": 0}, {"order": "no moments", "energy_meV_per_magnetic_atom": 1.0}]}, "structure": {"cell": {"a": 5.496, "c": 3.913}, "sites": [["Pd", "2e", 0, 0.5, 0.5], ["Pd", "4j", 0.2525, 0.2525, 0], ["Pt", "1b", 0, 0, 0.5], ["Zn", "1d", 0.5, 0.5, 0.5]], "relaxed_in": "r²SCAN", "starting_structure": "a calculated one from the Alexandria database"}, "ground_state": {"method": "r²SCAN", "program": "dft", "energy_above_hull_meV_per_atom": 22}, "notes_on_the_results": {"notes": ["By their coarse meshes of k-points, the list's energies can be several meV off.", "The polarisation is averaged over about 0.1 eV, and is negative since it favours the minority spin.", "The crystal lies 22 meV per atom above another structure of this formula, one built by analogy with a form of Pd₆PtCu, in space group Fm-3m.", "The magnetic order is undecided, since the lowest states are too close to rank with confidence. One of them has no moments, and the values are for another. DFT often gives a metal weak moments that the real one lacks, so this one's may not be real.", "This is the lowest state found from 28 collinear starts. The list's distances and energies, per Pd or Pt atom, are from rougher runs with fewer k-points, on the structure relaxed from parallel spins. With the two compared states relaxed and with the full k-points, the best other state lies 1.5 meV per Pd or Pt atom higher.", "Its states at the Fermi level have no value with spin–orbit coupling, since the ground state and the further runs with it and without it don't all have the same net moment, which may or may not be the coupling's doing.", "The moments vanish in a run with spin–orbit coupling, so the magnetic order that is given may exist only without it."]}}